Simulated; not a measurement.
{"formula": "BaYbSi4N7", "space_group": "P6_3mc", "property": "orbital make-up of the electronic states", "method": {"name": "r²SCAN, with Löwdin's projections of the states", "program": "our DFT code", "known_error": "In our tests on 61 crystals, our DFT code and VASP agreed within 0.05 eV on a centre and 1 point on a share nine times in ten, but another choice of orbitals often changes a share by 10 to 60% of itself, and typically moves a centre by 0.1 eV, or by 0.3 for an early metal's d and 0.7 for a metal's p."}, "notes": ["Our DFT code projects the states on free atoms' orbitals, made orthogonal by Löwdin's method, and our own script averages over energy, so counts and shares are approximate.", "A shell's centre is the mean energy of the middle 80% of its filled states, over all its element's atoms, and its marks are the means around their 10% and 90% points. Its count includes its share of the bonds, so a formally empty shell has one too.", "What a shell has below the lowest energy that is counted, as in the 2s bands of N, O and F, is left out, so its count can be short.", "Energies are from the valence-band top, and states are counted down to −12 eV, or −17 for Ba 5p. A shell may have gaps between its marks, so its centre is a mean and needn't be a level. Weight in a distant band can pull a mark far out, and the centre too.", "The shares of the highest filled and the lowest empty state are means over any states that are degenerate with them. Those within 0.3 eV can differ, since a flatter band nearby can outweigh that state.", "The rest of the states lies in shells that aren't named, such as most elements' outer s, or in no orbital, as between the atoms. Most metals' empty p shells aren't projected on, so their neighbours' counts and shares take in part of that weight.", "The empty d shell of Ba is projected on for the shares, and not for the counts.", "The d shells of Ba and Yb are wide enough to take in part of the neighbours' states, so their weight in the filled states can be too high.", "These states are calculated without spin–orbit coupling, which would split Ba 5p and Yb 4f.", "The remaining notes are on the crystal's structure and ground state.", "r²SCAN binds trivalent Yb too weakly, by about 0.6 eV for each Yb atom beyond its usual error, and divalent YbCl₂ by 0.4, in our tests against measurement. It also puts Yb's filled 4f levels too high, which narrows the gap of a compound of divalent Yb or closes it.", "Beside the open 4f shell of trivalent Ce, Eu or Yb, the gap in r²SCAN usually opens at the 4f levels, and was 4 to 8 times too narrow in our tests on five oxides.", "r²SCAN can choose the wrong magnetic order, or give one to a crystal that really has none."], "structure": {"cell": {"a": 6.024, "c": 9.819}, "sites": [["Ba", "2b", "1/3", "2/3", 0], ["Yb", "2b", "1/3", "2/3", 0.3736], ["Si", "2a", 0, 0, 0.4508], ["Si", "6c", 0.1741, 0.8259, 0.6837], ["N", "2a", 0, 0, 0.2596], ["N", "6c", 0.1536, 0.8464, 0.5104], ["N", "6c", 0.4885, 0.5115, 0.7372]], "relaxed_in": "r²SCAN", "starting_structure": "a calculated one from the Materials Project"}, "values": {"filled_shells": {"Ba 5p": {"electrons_per_atom": 5.9, "centre_eV": -11.34, "lower_mark_eV": -11.5, "upper_mark_eV": -9.8}, "Yb 5d": {"electrons_per_atom": 1.4, "centre_eV": -3.28, "lower_mark_eV": -7.7, "upper_mark_eV": -1.0}, "Yb 4f": {"electrons_per_atom": 13.1, "centre_eV": -1.67, "lower_mark_eV": -2.7, "upper_mark_eV": -0.7}, "Si 3p": {"electrons_per_atom": 1.1, "centre_eV": -4.94, "lower_mark_eV": -7.6, "upper_mark_eV": -2.6}, "N 2p": {"electrons_per_atom": 4.5, "centre_eV": -3.29, "lower_mark_eV": -7.0, "upper_mark_eV": -0.9}}, "shares_within_0.3_eV_of_the_valence_band_top_percent": {"N 2p": 84, "Yb 4f": 8, "Ba 5d": 2, "Yb 5d": 1, "Si 3p": 1, "the rest": 3}, "shares_within_0.3_eV_of_the_conduction_band_bottom_percent": {"Yb 4f": 89, "N 2p": 9, "Si 3p": 1, "the rest": 1}, "shares_of_the_highest_filled_state_percent": {"N 2p": 85, "Yb 4f": 9, "Si 3p": 1, "Ba 5d": 1, "Yb 5d": 1, "the rest": 3}, "shares_of_the_lowest_empty_state_percent": {"Yb 4f": 97, "N 2p": 1, "Si 3p": 1, "the rest": 1}, "other_spins_edge_below_the_valence_band_top_eV": 0.03, "other_spins_edge_above_the_conduction_band_bottom_eV": 3.12, "top_and_bottom_have_opposite_spins": false}, "ground_state": {"method": "r²SCAN", "program": "our DFT code", "energy_above_hull_meV_per_atom": 0, "magnetic_order": "ferromagnetic", "kind_of_order_is_decided_in_this_method": false}, "notes_on_the_results": {"notes": ["The highest energy at which Ba 5p holds most of the states is −11.07 eV, and the next band begins 2.40 eV above that."]}, "run_times": {"this_property": ["Our DFT code, r²SCAN single point with density of states, 2 runs (26 atoms, 108 k-points, 726-point k-mesh for the density of states, spin-polarised): 3.6 to 4.0 min each on 16 vCPUs (AMD EPYC).", "Of these, the runs added for the analysis of the shells (methods run: r²SCAN) used 58 vCPU-minutes.", "Of these, the runs added for the analysis of the band edges (methods run: r²SCAN) used 63 vCPU-minutes.", "A calculation may also rest on runs that weren't added for it."]}}